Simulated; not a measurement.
{"formula": "CsBi2", "space_group": "Fd-3m", "property": "the elastic constants, and the bulk, shear and Young's moduli, in HSE06", "method": {"name": "small strains in HSE06, starting from the crystal as relaxed in HSE06", "program": "dft", "run_in": "HSE06", "as_run": ["The DFT code strained the relaxed crystal in HSE06. Its stresses are corrected for a coarse k-mesh by runs of r²SCAN. r²SCAN has next to no gap there, so a second coarse mesh checks that correction."], "in_general": "The crystal is relaxed in HSE06, with D3 dispersion if its ground state is in HSE06+D3 or has layers, chains or molecules, and strained slightly along each independent direction, in its magnetic order. Each cell's atoms are relaxed on a coarse k-mesh, and r²SCAN's change of stress on a fine one corrects for that, except in magnetic, correlated or nearly gapless insulators. The moduli are Hill's means at 0 K. The DFT code relaxes the crystal and each strained cell's atoms, and gives the stresses. Our own scripts combine them and fit the constants.", "caveats": ["Those differ slightly, which adds to the error of any difference between the runs, and can by itself fail a check."]}, "values": {"bulk_modulus_in_HSE06_in_GPa": 29, "shear_modulus_in_HSE06_in_GPa": 11, "Young's_modulus_in_HSE06_in_GPa": 29}, "structure": {"origin_choice": 2, "cell": {"a": 9.758}, "sites": [["Cs", "8a", 0.125, 0.125, 0.125], ["Bi", "16d", 0.5, 0.5, 0.5]], "relaxed_in": "HSE06", "starting_structure": "a calculated one from the Materials Project"}, "notes_on_the_results": {"notes": ["The DFT code strained the relaxed crystal in HSE06. Its stresses are corrected for a coarse k-mesh by runs of r²SCAN. r²SCAN has next to no gap there, so a second coarse mesh checks that correction.", "Elastic constants in GPa (atoms relaxed under strains of about 2%): C₁₁ = 47.1, C₁₂ = 20.4, C₄₄ = 9.6.", "A polycrystal, by Hill's mean: bulk modulus 29.3 GPa, shear modulus 11.0 GPa, Young's modulus 29.2 GPa, Poisson's ratio 0.33.", "With 125 k-points on the coarse mesh in place of 64, the bulk and shear moduli are 29.2 and 9.2 GPa, and single strains' stiffnesses move by up to 18%.", "Held at HSE06's lattice and not its own, and with its atoms relaxed, r²SCAN gives a bulk modulus of 30.7 GPa and a shear modulus of 11.3 GPa."], "on_the_method": {"caveats": ["With 125 k-points on the coarse mesh in place of 64, the bulk and shear moduli are 29.2 and 9.2 GPa, and single strains' stiffnesses move by up to 18%."]}}, "run_times": {"this_calculation": ["r²SCAN relaxation in a fixed cell for the elastic constants, 3 runs (6 atoms, 10×10×10 k-mesh): from 5 s (1 step) to 52 s (3 steps) on 16 vCPUs, summing to 92 s.", "HSE06 relaxation in a fixed cell for the elastic constants, 2 runs (6 atoms, 4×4×4 k-mesh, 2 steps): 94 s to 2.7 min each on 16 vCPUs (AMD EPYC).", "r²SCAN single point for the elastic constants, 4 runs (6 atoms): from 5 s (4×4×4 k-mesh) to 6 s (5×5×5 k-mesh) on 4 vCPUs (AMD EPYC), summing to 21 s.", "r²SCAN single point for the elastic constants, 2 runs (6 atoms, 10×10×10 k-mesh): 12 to 20 s each on 16 vCPUs.", "HSE06 single point for the elastic constants, 2 runs (6 atoms, 5×5×5 k-mesh): 51 to 63 s each on 16 vCPUs (AMD EPYC).", "Together these used 2.2 vCPU-hours."]}}